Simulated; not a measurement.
{"material": "amorphous SiO₂/largely crystalline HfO₂ with an oxide layer of 75% Ga and 25% Be", "family": "dipole layers between amorphous silica and largely crystalline hafnia", "design": {"dopant": "Be", "codopant": "Ga", "share": 75}, "added_cations_1e14_per_cm2": {"Be": 1.81, "Ga": 5.44}, "method": "Learned potentials made this structure. NEP89 quenched the two films, and PET-MAD relaxed them, and then, with every mass set to 25 u, melted the middle of the stack at 5000 K, held it at 3200 K for 4.5 ps, cooled it to 1400 K in 9 ps and then to 100 K, and relaxed it. r²SCAN at 500 eV (PAW, Γ point, dipole correction) then relaxed it for up to 12 steps, towards 0.12 eV/Å. Atoms tagged 0 stayed where the potentials put them, and those tagged 2 moved as one body. The undoped stacks' and crystalline oxides' values were calculated beforehand in the DFT code, with the same PAW files. A threshold shift is the vacuum step of a blank, which is the same stack with a layer of HfO₂, less this stack's.", "check_against_measurements": "This method missed its check: for six elements, differences between mean shifts were 0.32 V off, where 0.25 was allowed and predicting no change gives 0.44. That supports a large change's direction, and not its size. The other quantities are unchecked. No measured shift was compared for Be. No measured shift was compared for Ga.", "limits": "There is no silicon channel, gate metal or fixed charge, and the layer was put at the interface by hand. The potentials have no explicit long-range electrostatics. PET-MAD's energies favour large dipoles more than r²SCAN's do, so it probably exaggerates differences between layers. The slab's free faces can set its gap. The melt's height is fixed by an assumed volume for each oxide, which the added thickness mostly repeats.", "note": "This is one small glass. Its step scatters from glass to glass by 0.6 to 1.2 V, depending on the layer, so only the mean of many is a prediction. A state's shares are as the DFT code divides it among the atoms, and another division would give other shares.", "zero_of_the_shifts": "The blank only adds HfO₂ to HfO₂, which should shift nothing, yet its vacuum step lies 0.26 ± 0.05 V from that of the stack with no layer, for an unknown cause. So the zero of these shifts is unsure by about that much, and those from the blank were mostly more negative than the measured ones.", "threshold_shift_of_all_cells_V": {"mean": 0.163, "standard_error": 0.08, "cells": 128, "mean_from_the_stack_with_no_layer": 0.428}, "r2SCAN": {"vacuum_step_hafnia_less_silica_eV": -1.932, "slab_gap_eV": 4.187, "highest_filled_state_shares": {"O": 0.95, "Si": 0.02, "Hf": 0.01, "Ga": 0.01, "Be": 0.02}, "lowest_empty_state_shares": {"O": 0.53, "Si": 0.04, "Hf": 0.17, "Ga": 0.25, "Be": 0.01}, "threshold_shift_V": 0.925, "largest_force_left_eV_per_angstrom": 0.094, "dopants": {"Be": {"effective_coordination_number": 2.93, "oxygen_bond_angstrom": 1.55, "share_of_its_oxygens_on_Si": 0.33, "share_of_its_oxygens_on_Hf": 0.67}, "Ga": {"effective_coordination_number": 3.99, "oxygen_bond_angstrom": 1.854, "share_of_its_oxygens_on_Si": 0.48, "share_of_its_oxygens_on_Hf": 0.48}}, "Si_O_Si_bridges": 40, "oxygens_on_one_Si": 16, "O_O_bonds": 0}, "structure_from_the_learned_potentials": {"cell_angstrom": [10.5, 10.5, 28.0], "elements": "O Si O Si O O O O O O Si O Si O O O O Si O Si O O O Si O O Si O O O O Si Si Si O O Si O Si O O O O O O O Si Si Si O Si O Si Si O Si O O O O Si O Si Si O O O O O O Si O O Hf O O Hf Hf Hf Hf O Hf O O Hf O Hf Hf Hf Hf O Hf O O O Hf O O Hf Hf O O O O O O O O O O O Hf Hf O O O O O Hf O Hf Hf O Hf Hf O O O Hf O O O O O O O Hf O O O O O O O O O O Ga Be Ga Ga Be O Ga O O O O O O Ga O Ga", "tags": "0111001110100100101001000110011000001110001100011101000001111011111110112112122221121222211112211221122221221212112122212112111222211211111212111111111111111111111", "positions_angstrom": [[3.092, 1.121, 7.512], [10.161, 8.969, 11.217], [5.366, 6.039, 9.543], [6.425, 10.46, 10.404], [2.183, 6.984, 5.721], [3.866, 6.94, 7.762], [1.435, 1.927, 9.746], [9.957, 8.363, 9.693], [2.488, 0.56, 11.696], [9.058, 6.115, 8.43], [3.38, 10.14, 10.609], [5.565, 9.463, 7.354], [1.804, 0.98, 8.478], [0.337, 6.198, 10.496], [3.583, 2.873, 5.698], [0.832, 9.074, 6.36], [9.484, 2.972, 10.206], [8.568, 6.41, 6.92], [2.361, 10.125, 9.312], [7.041, 9.083, 7.916], [3.903, 4.361, 7.995], [6.922, 9.162, 9.515], [1.005, 6.893, 8.033], [4.42, 4.039, 6.481], [9.868, 6.897, 6.031], [7.142, 1.378, 15.447], [7.66, 9.292, 12.915], [9.535, 0.22, 5.352], [8.294, 2.97, 7.981], [10.407, 0.03, 10.877], [3.606, 8.737, 11.37], [8.001, 0.454, 5.884], [0.483, 0.132, 6.086], [3.167, 1.306, 5.907], [6.786, 10.088, 5.146], [8.024, 4.979, 6.297], [3.767, 9.968, 15.476], [6.64, 6.08, 12.207], [10.203, 3.459, 11.578], [7.524, 7.674, 7.162], [7.779, 2.079, 5.706], [0.487, 0.898, 7.533], [4.833, 0.276, 10.196], [9.092, 4.362, 12.294], [7.997, 10.326, 7.414], [5.934, 3.531, 6.688], [3.774, 6.914, 6.117], [8.015, 2.682, 9.577], [1.051, 1.134, 11.162], [8.005, 6.659, 17.054], [7.532, 3.424, 6.63], [4.787, 6.378, 14.159], [3.947, 5.738, 8.868], [5.308, 9.598, 5.757], [4.627, 8.132, 5.406], [0.841, 7.464, 6.509], [4.285, 0.281, 5.34], [7.379, 1.212, 9.946], [6.572, 10.012, 11.949], [8.772, 8.609, 11.974], [8.596, 1.165, 14.801], [4.343, 5.45, 5.653], [10.32, 6.894, 9.152], [6.329, 6.56, 13.704], [6.928, 3.679, 10.206], [3.963, 0.873, 14.764], [3.048, 8.848, 14.51], [0.3, 2.086, 12.247], [9.794, 0.635, 15.769], [1.712, 0.873, 5.275], [1.699, 5.644, 11.15], [7.139, 5.465, 14.667], [3.696, 3.08, 20.847], [6.514, 8.32, 17.451], [2.595, 3.06, 17.391], [8.896, 8.326, 22.801], [3.169, 5.225, 14.106], [10.193, 3.075, 22.429], [2.282, 8.328, 21.329], [4.945, 3.076, 22.431], [6.416, 10.076, 21.039], [6.755, 1.54, 17.356], [5.116, 1.15, 18.597], [8.945, 6.574, 20.844], [9.232, 10.024, 18.749], [8.896, 1.328, 22.801], [10.193, 6.575, 22.429], [10.194, 10.074, 22.43], [7.53, 1.325, 21.326], [1.454, 4.883, 17.571], [0.394, 9.645, 17.247], [4.033, 3.01, 18.716], [3.512, 3.416, 13.784], [8.945, 10.074, 20.844], [3.647, 8.328, 22.805], [6.556, 4.854, 17.525], [5.055, 9.451, 16.42], [3.646, 4.832, 22.805], [2.28, 4.828, 21.33], [4.032, 6.598, 18.749], [2.582, 6.688, 17.382], [0.837, 4.826, 22.852], [3.646, 1.329, 22.804], [8.896, 4.827, 22.802], [1.168, 6.577, 21.04], [2.339, 6.299, 12.544], [8.947, 3.076, 20.843], [6.09, 8.325, 22.849], [10.349, 1.285, 18.648], [6.418, 3.075, 21.041], [0.139, 3.227, 17.033], [4.944, 10.075, 22.43], [1.309, 1.356, 17.152], [7.785, 4.926, 19.17], [6.089, 1.325, 22.852], [1.779, 4.871, 15.476], [1.167, 3.076, 21.042], [1.168, 10.078, 21.041], [7.531, 4.825, 21.326], [7.873, 1.406, 19.158], [2.28, 1.327, 21.33], [9.191, 6.563, 18.806], [0.128, 6.603, 17.225], [7.53, 8.326, 21.326], [3.831, 10.09, 18.67], [5.452, 6.549, 17.185], [5.44, 3.181, 17.152], [3.696, 10.077, 20.846], [4.944, 6.575, 22.43], [6.417, 6.575, 21.039], [3.696, 6.578, 20.845], [10.381, 4.823, 18.986], [7.753, 8.214, 19.17], [0.838, 8.326, 22.853], [5.106, 8.436, 18.895], [2.551, 1.206, 19.122], [9.303, 3.074, 18.722], [5.119, 4.821, 18.984], [2.643, 4.855, 19.216], [0.838, 1.325, 22.854], [10.275, 8.255, 19.178], [6.089, 4.824, 22.851], [2.556, 8.444, 19.177], [8.388, 0.035, 13.667], [9.617, 8.397, 15.157], [9.15, 2.691, 14.424], [2.801, 10.341, 16.848], [8.436, 4.396, 13.954], [10.083, 9.616, 15.876], [1.22, 8.076, 17.898], [0.37, 3.471, 15.158], [3.065, 2.084, 14.484], [6.908, 8.115, 13.833], [9.469, 6.744, 15.722], [9.798, 5.113, 14.966], [7.95, 3.24, 17.262], [2.834, 5.659, 10.024], [7.702, 10.028, 17.386], [1.58, 2.031, 15.15], [1.18, 4.191, 11.576], [6.416, 5.262, 10.693], [0.835, 8.471, 12.181], [2.528, 8.411, 12.794]]}, "structure_after_r2SCAN": {"cell_angstrom": [10.5, 10.5, 28.0], "elements": "O Si O Si O O O O O O Si O Si O O O O Si O Si O O O Si O O Si O O O O Si Si Si O O Si O Si O O O O O O O Si Si Si O Si O Si Si O Si O O O O Si O Si Si O O O O O O Si O O Hf O O Hf Hf Hf Hf O Hf O O Hf O Hf Hf Hf Hf O Hf O O O Hf O O Hf Hf O O O O O O O O O O O Hf Hf O O O O O Hf O Hf Hf O Hf Hf O O O Hf O O O O O O O Hf O O O O O O O O O O Ga Be Ga Ga Be O Ga O O O O O O Ga O Ga", "tags": "0111001110100100101001000110011000001110001100011101000001111011111110112112122221121222211112211221122221221212112122212112111222211211111212111111111111111111111", "positions_angstrom": [[3.092, 1.121, 7.512], [10.178, 8.982, 11.159], [5.333, 6.028, 9.615], [6.422, 10.441, 10.395], [2.183, 6.984, 5.721], [3.866, 6.94, 7.762], [1.474, 1.936, 9.746], [9.977, 8.395, 9.629], [2.503, 0.529, 11.677], [9.058, 6.115, 8.43], [3.391, 10.128, 10.57], [5.565, 9.463, 7.354], [1.804, 0.98, 8.478], [0.294, 6.219, 10.493], [3.583, 2.873, 5.698], [0.832, 9.074, 6.36], [9.506, 2.894, 10.166], [8.568, 6.41, 6.92], [2.352, 10.114, 9.292], [7.041, 9.083, 7.916], [3.903, 4.361, 7.995], [6.918, 9.14, 9.514], [1.005, 6.893, 8.033], [4.42, 4.039, 6.481], [9.868, 6.897, 6.031], [7.235, 1.419, 15.282], [7.714, 9.285, 12.861], [9.535, 0.22, 5.352], [8.294, 2.97, 7.981], [10.415, 0.048, 10.85], [3.625, 8.71, 11.291], [8.001, 0.454, 5.884], [0.483, 0.132, 6.086], [3.167, 1.306, 5.907], [6.786, 10.088, 5.146], [8.024, 4.979, 6.297], [3.878, 10.028, 15.29], [6.816, 6.075, 12.176], [10.206, 3.429, 11.522], [7.524, 7.674, 7.162], [7.779, 2.079, 5.706], [0.487, 0.898, 7.533], [4.839, 0.277, 10.178], [9.058, 4.331, 12.182], [7.997, 10.326, 7.414], [5.934, 3.531, 6.688], [3.774, 6.914, 6.117], [8.02, 2.647, 9.562], [1.076, 1.127, 11.145], [8.136, 6.737, 16.858], [7.532, 3.424, 6.63], [4.85, 6.397, 14.01], [3.947, 5.738, 8.868], [5.308, 9.598, 5.757], [4.627, 8.132, 5.406], [0.841, 7.464, 6.509], [4.285, 0.281, 5.34], [7.376, 1.191, 9.946], [6.571, 9.982, 11.942], [8.788, 8.586, 11.896], [8.694, 1.2, 14.652], [4.343, 5.45, 5.653], [10.313, 6.907, 9.133], [6.412, 6.554, 13.651], [6.948, 3.672, 10.173], [4.051, 0.911, 14.535], [3.109, 8.881, 14.402], [0.336, 2.088, 12.228], [9.904, 0.69, 15.614], [1.712, 0.873, 5.275], [1.667, 5.652, 11.1], [7.141, 5.413, 14.646], [3.852, 3.156, 20.657], [6.64, 8.402, 17.242], [2.711, 3.123, 17.221], [9.053, 8.402, 22.612], [3.239, 5.232, 13.954], [10.35, 3.151, 22.24], [2.438, 8.404, 21.139], [5.102, 3.152, 22.242], [6.573, 10.152, 20.85], [6.873, 1.609, 17.187], [5.243, 1.223, 18.421], [9.102, 6.651, 20.654], [9.372, 10.089, 18.563], [9.052, 1.404, 22.612], [10.349, 6.651, 22.24], [10.351, 10.151, 22.241], [7.686, 1.402, 21.136], [1.569, 4.937, 17.409], [0.543, 9.708, 17.056], [4.166, 3.092, 18.523], [3.575, 3.442, 13.57], [9.102, 10.15, 20.655], [3.804, 8.405, 22.615], [6.685, 4.923, 17.302], [5.191, 9.524, 16.202], [3.803, 4.908, 22.616], [2.437, 4.905, 21.14], [4.178, 6.673, 18.552], [2.704, 6.747, 17.204], [0.994, 4.902, 22.662], [3.803, 1.405, 22.614], [9.053, 4.903, 22.613], [1.324, 6.654, 20.851], [2.339, 6.319, 12.47], [9.103, 3.152, 20.654], [6.246, 8.401, 22.66], [10.473, 1.35, 18.46], [6.575, 3.151, 20.851], [0.244, 3.29, 16.859], [5.101, 10.151, 22.241], [1.426, 1.411, 16.954], [7.924, 5.0, 18.967], [6.245, 1.401, 22.663], [1.857, 4.896, 15.315], [1.324, 3.152, 20.853], [1.324, 10.154, 20.852], [7.688, 4.902, 21.136], [8.007, 1.483, 18.978], [2.436, 1.403, 21.14], [9.315, 6.636, 18.615], [0.254, 6.66, 17.038], [7.686, 8.402, 21.137], [3.961, 10.17, 18.497], [5.58, 6.634, 16.997], [5.559, 3.25, 16.957], [3.852, 10.153, 20.656], [5.1, 6.651, 22.24], [6.573, 6.651, 20.85], [3.853, 6.655, 20.656], [10.517, 4.893, 18.812], [7.895, 8.281, 18.976], [0.995, 8.402, 22.664], [5.244, 8.525, 18.691], [2.685, 1.278, 18.954], [9.422, 3.148, 18.532], [5.262, 4.898, 18.774], [2.793, 4.926, 19.028], [0.995, 1.401, 22.664], [10.423, 8.322, 18.986], [6.245, 4.901, 22.662], [2.691, 8.518, 18.989], [8.478, 0.047, 13.544], [9.732, 8.462, 14.993], [9.235, 2.738, 14.315], [2.948, 10.436, 16.672], [8.468, 4.418, 13.86], [10.216, 9.672, 15.701], [1.361, 8.136, 17.704], [0.448, 3.513, 14.982], [3.137, 2.106, 14.26], [7.007, 8.1, 13.822], [9.601, 6.805, 15.542], [9.877, 5.174, 14.772], [8.071, 3.301, 17.071], [2.782, 5.651, 9.966], [7.834, 10.105, 17.216], [1.682, 2.081, 14.982], [1.16, 4.2, 11.544], [6.506, 5.273, 10.653], [0.855, 8.485, 12.118], [2.548, 8.412, 12.712]]}, "run_times": ["melt and quench of 2 cells with the learned potential PET-MAD, 64 runs (163 atoms): 2,956 to 6,486 s each on 4 vCPUs (AMD EPYC).", "r²SCAN relaxation, 128 runs (163 atoms): 114 to 1,093 s each on 16 vCPUs (AMD EPYC, Intel Xeon).", "HSE06 single point, 4 runs (163 atoms): 380 to 1,127 s each on 16 vCPUs (AMD EPYC, Intel Xeon)."]}